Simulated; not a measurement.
{"material": "amorphous SiO₂/largely crystalline HfO₂ with an oxide layer of 75% Sr and 25% La", "family": "dipole layers between amorphous silica and largely crystalline hafnia", "design": {"dopant": "La", "codopant": "Sr", "share": 75}, "added_cations_1e14_per_cm2": {"La": 1.81, "Sr": 5.44}, "method": "Learned potentials made this structure. NEP89 quenched the two films, and PET-MAD relaxed them, and then, with every mass set to 25 u, melted the middle of the stack at 5000 K, held it at 3200 K for 4.5 ps, cooled it to 1400 K in 9 ps and then to 100 K, and relaxed it. r²SCAN at 500 eV (PAW, Γ point, dipole correction) then relaxed it for up to 12 steps, towards 0.12 eV/Å. Atoms tagged 0 stayed where the potentials put them, and those tagged 2 moved as one body. The undoped stacks' and crystalline oxides' values were calculated beforehand in the DFT code, with the same PAW files. A threshold shift is the vacuum step of a blank, which is the same stack with a layer of HfO₂, less this stack's.", "check_against_measurements": "This method missed its check: for six elements, differences between mean shifts were 0.32 V off, where 0.25 was allowed and predicting no change gives 0.44. That supports a large change's direction, and not its size. The other quantities are unchecked. Measured with Sr alone, in other stacks: the most negative of five caps of unknown dose (Kirsch et al., Applied Physics Letters, 2008), whose shifts were 0.25 to 0.6 V in size (Sivasubramani et al., VLSI Symposium 2007).", "limits": "There is no silicon channel, gate metal or fixed charge, and the layer was put at the interface by hand. The potentials have no explicit long-range electrostatics. PET-MAD's energies favour large dipoles more than r²SCAN's do, so it probably exaggerates differences between layers. The slab's free faces can set its gap. The melt's height is fixed by an assumed volume for each oxide, which the added thickness mostly repeats.", "note": "This is one small glass. Its step scatters from glass to glass by 0.6 to 1.2 V, depending on the layer, so only the mean of many is a prediction. A state's shares are as the DFT code divides it among the atoms, and another division would give other shares.", "zero_of_the_shifts": "The blank only adds HfO₂ to HfO₂, which should shift nothing, yet its vacuum step lies 0.26 ± 0.05 V from that of the stack with no layer, for an unknown cause. So the zero of these shifts is unsure by about that much, and those from the blank were mostly more negative than the measured ones.", "threshold_shift_of_all_cells_V": {"mean": -1.017, "standard_error": 0.077, "cells": 128, "mean_from_the_stack_with_no_layer": -0.752}, "r2SCAN": {"vacuum_step_hafnia_less_silica_eV": 1.089, "slab_gap_eV": 3.041, "highest_filled_state_shares": {"Si": 0.0, "O": 0.96, "Hf": 0.04, "La": 0.0, "Sr": 0.0}, "lowest_empty_state_shares": {"Si": 0.21, "O": 0.71, "Hf": 0.01, "La": 0.01, "Sr": 0.06}, "threshold_shift_V": -2.051, "largest_force_left_eV_per_angstrom": 0.076, "dopants": {"La": {"effective_coordination_number": 4.74, "oxygen_bond_angstrom": 2.401, "share_of_its_oxygens_on_Si": 0.45, "share_of_its_oxygens_on_Hf": 0.82}, "Sr": {"effective_coordination_number": 5.07, "oxygen_bond_angstrom": 2.533, "share_of_its_oxygens_on_Si": 0.44, "share_of_its_oxygens_on_Hf": 0.74}}, "Si_O_Si_bridges": 40, "oxygens_on_one_Si": 16, "O_O_bonds": 0}, "structure_from_the_learned_potentials": {"cell_angstrom": [10.5, 10.5, 29.0], "elements": "Si O Si O O Si Si O Si O O O O Si O Si O O O O Si O Si O O Si Si Si O O O O Si O O Si O O O Si O O O Si O Si O O O O O O O Si Si O O O O O O O Si Si Si O Si O O Si O O Hf Hf Hf Hf Hf O O O Hf Hf O Hf Hf O O O O O O Hf O O O O O O Hf Hf O Hf O O O O O O Hf O O O Hf O Hf O Hf Hf O O O O O Hf O Hf O O O O O Hf Hf O Hf Hf O O O O O O O O O O La La O O Sr Sr O Sr Sr O Sr O Sr O O", "tags": "11110010100100000000010111100001010100101010001010110011000111111111001122212222211122112112121211111212111212122212112122121212122112212111212211111111111111111", "positions_angstrom": [[7.369, 4.833, 8.989], [5.398, 2.237, 11.636], [1.078, 2.187, 16.106], [0.666, 7.927, 12.288], [0.617, 8.298, 5.667], [5.634, 7.336, 8.347], [5.626, 3.864, 11.476], [6.863, 6.361, 8.797], [8.508, 10.009, 11.576], [8.092, 10.269, 7.743], [0.619, 5.64, 5.802], [5.113, 7.966, 9.771], [3.835, 1.949, 5.176], [0.667, 4.243, 6.633], [4.625, 6.351, 7.521], [8.202, 0.136, 6.149], [4.425, 3.103, 7.418], [7.179, 9.641, 5.337], [0.771, 4.534, 8.231], [8.822, 2.155, 8.377], [4.677, 1.736, 8.256], [6.363, 4.125, 10.04], [8.435, 2.931, 7.01], [2.756, 8.884, 9.314], [2.242, 8.306, 14.297], [3.682, 8.442, 13.527], [4.072, 1.442, 11.119], [1.352, 7.004, 6.263], [7.817, 1.752, 6.026], [5.42, 7.312, 5.175], [9.778, 3.491, 6.31], [0.109, 6.278, 10.374], [3.579, 0.453, 5.819], [2.221, 9.753, 17.61], [2.006, 3.444, 6.2], [3.937, 8.875, 10.455], [9.753, 10.49, 5.668], [1.272, 7.04, 7.896], [3.537, 8.24, 11.89], [5.799, 8.831, 5.741], [4.424, 10.363, 10.839], [2.869, 7.014, 5.714], [2.753, 1.799, 11.954], [7.788, 0.97, 8.792], [6.238, 1.427, 8.58], [0.658, 9.84, 6.164], [6.628, 4.389, 12.66], [2.009, 0.063, 5.61], [8.88, 4.733, 9.521], [0.725, 9.852, 7.773], [9.878, 0.264, 11.962], [8.035, 0.344, 10.229], [3.978, 0.544, 7.398], [3.627, 3.347, 6.022], [10.283, 7.732, 10.981], [0.281, 8.771, 9.86], [5.976, 8.555, 7.334], [4.214, 4.76, 5.423], [7.401, 4.099, 7.533], [6.774, 5.312, 15.075], [8.767, 8.304, 11.263], [3.763, 1.936, 9.579], [6.491, 3.914, 14.287], [0.006, 4.764, 9.723], [0.793, 7.674, 13.876], [4.133, 9.893, 14.073], [1.308, 8.55, 8.658], [4.906, 3.488, 14.572], [4.566, 9.791, 5.259], [4.319, 6.324, 5.919], [10.402, 1.652, 17.075], [0.589, 3.705, 10.763], [6.839, 4.328, 22.293], [9.427, 2.575, 23.392], [4.176, 9.577, 23.384], [4.014, 3.652, 16.457], [9.429, 9.574, 23.389], [8.28, 0.828, 23.817], [5.43, 6.076, 21.809], [2.708, 6.077, 22.004], [1.593, 4.328, 22.296], [0.707, 5.251, 15.946], [1.809, 4.489, 20.199], [8.277, 2.744, 19.896], [9.426, 6.073, 23.391], [5.47, 4.33, 23.768], [7.131, 8.062, 14.912], [4.675, 7.236, 13.964], [0.22, 7.83, 23.758], [1.56, 7.768, 20.121], [8.615, 10.379, 15.673], [1.593, 7.828, 22.288], [4.678, 8.72, 16.522], [8.278, 4.328, 23.82], [9.114, 9.211, 17.942], [0.219, 4.323, 23.765], [7.365, 9.939, 12.669], [4.531, 3.185, 18.418], [5.574, 6.958, 15.848], [3.297, 10.286, 16.04], [7.14, 8.463, 19.987], [6.842, 7.822, 22.29], [4.218, 4.618, 11.654], [2.706, 2.58, 22.008], [4.225, 7.852, 19.26], [9.35, 0.831, 19.505], [9.468, 6.284, 16.318], [0.181, 2.57, 21.81], [5.604, 1.508, 18.578], [7.96, 6.074, 21.998], [6.8, 1.206, 20.177], [5.427, 2.586, 21.808], [6.843, 0.828, 22.29], [2.706, 9.578, 21.996], [9.047, 9.065, 19.951], [5.469, 0.829, 23.756], [5.788, 8.793, 18.512], [2.755, 9.354, 19.46], [8.28, 7.82, 23.817], [4.842, 5.427, 16.991], [7.955, 2.579, 22.003], [3.029, 7.831, 23.815], [6.988, 4.225, 20.138], [4.176, 2.579, 23.394], [9.43, 7.195, 19.613], [1.59, 0.827, 22.29], [7.566, 2.457, 17.975], [3.029, 0.826, 23.815], [2.121, 2.92, 17.107], [0.178, 9.579, 21.804], [5.47, 7.828, 23.761], [8.649, 0.682, 17.513], [8.71, 8.214, 16.104], [3.029, 4.331, 23.825], [4.178, 6.078, 23.394], [0.496, 5.983, 19.578], [5.429, 9.573, 21.801], [4.454, 1.338, 16.47], [0.861, 6.068, 14.079], [9.722, 4.093, 19.26], [0.185, 6.073, 21.811], [4.508, 10.423, 19.083], [0.22, 0.822, 23.764], [7.952, 9.575, 22.007], [1.769, 1.046, 15.214], [2.663, 4.696, 15.32], [2.609, 4.081, 13.079], [1.128, 2.446, 19.264], [7.434, 2.637, 14.542], [1.275, 5.785, 17.752], [0.843, 1.377, 10.375], [9.488, 1.39, 14.049], [1.832, 0.55, 20.184], [7.759, 5.162, 17.807], [6.87, 7.298, 12.715], [0.333, 3.339, 15.184], [4.238, 5.393, 19.69], [10.147, 8.389, 14.699], [6.337, 0.274, 14.76], [6.907, 7.419, 17.374], [6.668, 0.001, 17.587]]}, "structure_after_r2SCAN": {"cell_angstrom": [10.5, 10.5, 29.0], "elements": "Si O Si O O Si Si O Si O O O O Si O Si O O O O Si O Si O O Si Si Si O O O O Si O O Si O O O Si O O O Si O Si O O O O O O O Si Si O O O O O O O Si Si Si O Si O O Si O O Hf Hf Hf Hf Hf O O O Hf Hf O Hf Hf O O O O O O Hf O O O O O O Hf Hf O Hf O O O O O O Hf O O O Hf O Hf O Hf Hf O O O O O Hf O Hf O O O O O Hf Hf O Hf Hf O O O O O O O O O O La La O O Sr Sr O Sr Sr O Sr O Sr O O", "tags": "11110010100100000000010111100001010100101010001010110011000111111111001122212222211122112112121211111212111212122212112122121212122112212111212211111111111111111", "positions_angstrom": [[7.368, 4.827, 8.994], [5.413, 2.113, 11.553], [1.054, 1.783, 15.967], [0.521, 7.765, 12.348], [0.617, 8.298, 5.667], [5.634, 7.336, 8.347], [5.624, 3.744, 11.447], [6.863, 6.361, 8.797], [8.447, 9.851, 11.491], [8.092, 10.269, 7.743], [0.619, 5.64, 5.802], [5.14, 7.935, 9.774], [3.835, 1.949, 5.176], [0.667, 4.243, 6.633], [4.625, 6.351, 7.521], [8.202, 0.136, 6.149], [4.425, 3.103, 7.418], [7.179, 9.641, 5.337], [0.771, 4.534, 8.231], [8.822, 2.155, 8.377], [4.677, 1.736, 8.256], [6.38, 4.092, 10.029], [8.435, 2.931, 7.01], [2.838, 8.852, 9.187], [2.266, 7.973, 14.241], [3.67, 8.152, 13.418], [4.055, 1.355, 11.092], [1.352, 7.004, 6.263], [7.817, 1.752, 6.026], [5.42, 7.312, 5.175], [9.778, 3.491, 6.31], [0.162, 6.242, 10.306], [3.579, 0.453, 5.819], [2.16, 9.271, 17.49], [2.006, 3.444, 6.2], [3.919, 8.805, 10.419], [9.753, 10.49, 5.668], [1.272, 7.04, 7.896], [3.423, 8.088, 11.774], [5.799, 8.831, 5.741], [4.397, 10.278, 10.827], [2.869, 7.014, 5.714], [2.729, 1.679, 11.921], [7.788, 0.97, 8.792], [6.238, 1.427, 8.58], [0.658, 9.84, 6.164], [6.633, 4.18, 12.648], [2.009, 0.063, 5.61], [8.879, 4.733, 9.52], [0.725, 9.852, 7.773], [9.823, 0.056, 11.932], [8.026, 0.316, 10.211], [3.978, 0.544, 7.398], [3.627, 3.347, 6.022], [10.298, 7.666, 10.949], [0.435, 8.752, 9.935], [5.976, 8.555, 7.334], [4.214, 4.76, 5.423], [7.401, 4.099, 7.533], [6.783, 4.867, 15.128], [8.754, 8.202, 11.048], [3.745, 1.883, 9.562], [6.495, 3.557, 14.228], [0.007, 4.723, 9.716], [0.786, 7.379, 13.891], [4.126, 9.588, 13.958], [1.348, 8.546, 8.649], [4.915, 3.119, 14.486], [4.566, 9.791, 5.259], [4.319, 6.324, 5.919], [10.313, 1.254, 16.865], [0.563, 3.634, 10.731], [6.753, 3.788, 22.149], [9.34, 2.035, 23.247], [4.09, 9.037, 23.24], [3.982, 3.248, 16.35], [9.342, 9.034, 23.245], [8.194, 0.288, 23.673], [5.344, 5.536, 21.664], [2.622, 5.537, 21.86], [1.506, 3.788, 22.151], [0.644, 4.856, 15.861], [1.712, 3.968, 20.055], [8.224, 2.259, 19.785], [9.34, 5.534, 23.247], [5.384, 3.791, 23.624], [7.133, 7.597, 14.736], [4.662, 6.918, 13.762], [0.134, 7.29, 23.613], [1.545, 7.221, 19.981], [8.505, 9.938, 15.567], [1.507, 7.288, 22.144], [4.634, 8.3, 16.362], [8.192, 3.788, 23.675], [9.021, 8.769, 17.848], [0.133, 3.783, 23.621], [7.275, 9.666, 12.533], [4.516, 2.777, 18.28], [5.542, 6.554, 15.704], [3.243, 9.857, 15.955], [7.06, 7.951, 19.84], [6.756, 7.283, 22.145], [4.221, 4.488, 11.58], [2.619, 2.04, 21.863], [4.179, 7.392, 19.097], [9.345, 0.423, 19.354], [9.406, 5.84, 16.225], [0.095, 2.03, 21.665], [5.541, 1.06, 18.468], [7.874, 5.534, 21.853], [6.776, 0.672, 20.026], [5.341, 2.046, 21.664], [6.757, 0.288, 22.145], [2.619, 9.038, 21.852], [8.961, 8.596, 19.859], [5.383, 0.289, 23.612], [5.73, 8.365, 18.392], [2.689, 8.843, 19.341], [8.193, 7.281, 23.673], [4.768, 5.043, 16.858], [7.869, 2.039, 21.859], [2.943, 7.291, 23.67], [6.921, 3.71, 20.004], [4.09, 2.039, 23.25], [9.394, 6.761, 19.534], [1.504, 0.287, 22.146], [7.503, 1.995, 17.852], [2.943, 0.286, 23.671], [2.082, 2.502, 16.982], [0.092, 9.039, 21.66], [5.384, 7.288, 23.616], [8.59, 0.234, 17.403], [8.634, 7.767, 16.041], [2.943, 3.791, 23.68], [4.092, 5.538, 23.249], [0.39, 5.455, 19.457], [5.342, 9.033, 21.657], [4.402, 0.919, 16.369], [0.846, 5.764, 14.003], [9.65, 3.648, 19.118], [0.099, 5.533, 21.666], [4.427, 9.974, 18.955], [0.133, 0.283, 23.619], [7.866, 9.035, 21.863], [1.722, 0.602, 15.111], [2.631, 4.338, 15.22], [2.547, 3.956, 13.006], [1.045, 1.921, 19.132], [7.43, 2.263, 14.392], [1.237, 5.33, 17.643], [0.778, 1.271, 10.453], [9.47, 1.002, 14.086], [1.742, 0.027, 20.05], [7.629, 4.683, 17.698], [6.838, 7.106, 12.505], [0.356, 2.947, 15.015], [4.077, 4.974, 19.555], [10.22, 8.051, 14.828], [6.274, -0.027, 14.701], [6.855, 7.005, 17.214], [6.596, -0.431, 17.457]]}, "run_times": ["melt and quench of 2 cells with the learned potential PET-MAD, 64 runs (161 atoms): 2,054 to 5,359 s each on 4 vCPUs (AMD EPYC, Intel Xeon).", "r²SCAN relaxation, 128 runs (161 atoms): 134 to 1,491 s each on 16 vCPUs (AMD EPYC, Intel Xeon).", "HSE06 single point, 4 runs (161 atoms): 350 to 534 s each on 16 vCPUs (AMD EPYC)."]}